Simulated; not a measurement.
{"formula": "C24H18CuN8O2", "space_group": "P-1", "property": "band gap and magnetic moments under pressure", "method": {"name": "r²SCAN+rVV10, from cells of slightly less and more volume with the shape and atoms relaxed, at 0 K", "program": "dft", "known_error": "In our tests of r²SCAN on nine mostly stiff crystals without moments, the gap's dE/d ln V was on average 1.0 eV from the measured one and its dE/dP 7 meV per GPa, though a soft crystal's error per GPa can be many times that, and those tests say nothing of a magnet's slopes."}, "notes": ["Its molecules, chains or layers are only weakly bound to one another, so the modulus, and any slope per GPa, is rough.", "The remaining notes are on the crystal's structure and ground state.", "r²SCAN makes azides too stable beside N₂. So an azide can seem stable though the real one would release energy by giving off N₂.", "Without a U, the gap in r²SCAN+rVV10 of a compound with moments on an open d shell can be several times too narrow.", "r²SCAN+rVV10 can choose the wrong magnetic order, or give one to a crystal that really has none."], "caution": "Some of these results are doubtful; see the notes after them.", "values": {"gap_slope_with_pressure_meV_per_GPa": -8.5, "gap_slope_with_log_volume_eV": 0.13, "least_direct_gap_slope_with_log_volume_eV": 0.23, "log_moment_slope_with_log_volume": null, "hydrostatic_bulk_modulus_GPa": 15.5}, "structure": {"cell": {"a": 3.606, "b": 8.702, "c": 16.386, "alpha": 94.18, "beta": 96.21, "gamma": 100.92}, "sites": [["Cu", "1a", 0, 0, 0], ["C", "2i", 0.0444, 0.2838, 0.1095], ["C", "2i", 0.0831, 0.3769, 0.1834], ["C", "2i", 0.196, 0.3175, 0.2565], ["C", "2i", 0.2045, 0.4026, 0.3399], ["C", "2i", 0.2268, 0.0803, 0.176], ["C", "2i", 0.2703, 0.1657, 0.252], ["C", "2i", 0.2969, 0.11, 0.6067], ["C", "2i", 0.2876, 0.1841, 0.6843], ["C", "2i", 0.3834, 0.5708, 0.3568], ["C", "2i", 0.3761, 0.6461, 0.435], ["C", "2i", 0.463, 0.196, 0.5469], ["C", "2i", 0.4407, 0.3429, 0.7023], ["O", "2i", 0.0522, 0.3272, 0.3919], ["N", "2i", 0.1123, 0.1378, 0.1058], ["N", "2i", 0.3096, 0.3719, 0.9056], ["N", "2i", 0.3664, 0.2554, 0.9291], ["N", "2i", 0.4312, 0.1352, 0.9533], ["H", "2i", 0.0147, 0.4922, 0.1815], ["H", "2i", 0.0464, 0.6727, 0.9481], ["H", "2i", 0.1547, 0.1189, 0.7309], ["H", "2i", 0.1709, -0.0141, 0.5927], ["H", "2i", 0.2418, 0.5804, 0.4812], ["H", "2i", 0.284, 0.9624, 0.1693], ["H", "2i", 0.3618, 0.1156, 0.3075], ["H", "2i", 0.4211, 0.3977, 0.7627], ["H", "2i", 0.4677, 0.1404, 0.4858]], "relaxed_in": "r²SCAN+rVV10", "starting_structure": "a measured one from the Crystallography Open Database"}, "ground_state": {"method": "r²SCAN+rVV10", "program": "dft", "energy_above_hull_meV_per_atom": 300, "band_gap_eV": 1.36, "magnetic_order": "antiferromagnetic"}, "notes_on_the_results": {"notes": ["With 2% less and more volume (steps of 0.02 in ln V), and the shape and atoms relaxed, in the same magnetic order, the pressure changes by +0.34 and −0.28 GPa, which is a bulk modulus of 15.5 GPa. Each 1% of volume changes a by 0.48%, b by 0.09% and c by 0.42%, and the angles too.", "The r²SCAN+rVV10 gap changes by −3 meV when squeezed and by +2 meV when stretched, so dE/d ln V is 0.13 eV and dE/dP is −8.5 meV per GPa.", "The least direct gap changes by −5 meV when squeezed and by +4 meV when stretched, so its dE/d ln V is 0.23 eV and its dE/dP is −14.6 meV per GPa.", "The moments are too weak for a slope, at 0.024 μB per atom. From the squeezed cell to the stretched one, the integral of the spin density's size is 0.024, 0.024 and 0.024 μB per atom.", "A slope of under 1 eV in the volume is within the method's error, so even its sign is unsure.", "The remaining notes are on the crystal's structure and ground state.", "Its volume ends 8% smaller than in the measured structure from which it began. The calculation leaves out thermal and zero-point expansion."]}, "run_times": {"this_property": ["r²SCAN+rVV10 relaxation in a fixed cell, 11 runs (106 atoms, 40 k-points, spin-polarised): from 2.1 min (4 steps) to 7.1 min (5 steps) on 16 vCPUs (Intel Xeon), summing to 42 min.", "r²SCAN+rVV10 single point with band energies, 3 runs (106 atoms, 40 k-points, spin-polarised): from 1.9 min (bands at 47 k-points) to 2.2 min (bands at 48 k-points) on 16 vCPUs (Intel Xeon), summing to 6.3 min.", "Together these used 13 vCPU-hours."]}}